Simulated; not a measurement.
{"formula": "Ba5Fe3W2O15", "space_group": "C2/m", "property": "magnetic ordering temperature, exchange couplings and magnons", "method": {"name": "r²SCAN linear response, with a classical Monte Carlo", "program": "The DFT code and UppASD 6.0.2", "known_error": "On insulators it came within a fifth of the measured ordering temperature for 10 of 16 in our first test, but within a quarter for only 3 of 11 in a second, where it gave 0.5 to 5 times the measured one."}, "notes": ["The spins are turned slightly, with all the electrons free to relax, and the energy is mapped on E = −Σ J e·e over pairs of unit vectors, so a positive J favours parallel spins.", "The response is on a k-mesh of 180 points, with 512 empty bands and a smearing of 0.1 eV.", "The response leaves out the U with which the crystal was relaxed.", "The Curie–Weiss temperature is much rougher than an ordering temperature, and can have the wrong sign where couplings compete.", "An element's sites are numbered as they come in the structure.", "The values leave out spin–orbit coupling.", "The remaining notes are on the crystal's structure and ground state.", "In our tests on oxides, the gap in r²SCAN with a U missed measured ones by 0.5 eV on average, and was about as often too wide as too narrow.", "r²SCAN+U can choose the wrong magnetic order, or give one to a crystal that really has none.", "With a U, an order of the d orbitals can distort a crystal far more than it really does."], "caution": "The crystal's structure or ground state is in some doubt; see the notes after the results.", "structure": {"cell": {"a": 18.035, "b": 8.144, "c": 12.73, "beta": 134.4}, "sites": [["Ba", "4g", 0, 0.2494, 0], ["Ba", "8j", 0.0963, 0.243, 0.7916], ["Ba", "8j", 0.194, 0.2431, 0.5942], ["Fe", "2c", 0, 0, 0.5], ["Fe", "2d", 0, 0.5, 0.5], ["Fe", "4i", 0.0993, 0, 0.3025], ["Fe", "4i", 0.2964, 0, 0.8964], ["W", "4i", 0.2014, 0, 0.1025], ["W", "4i", 0.4015, 0, 0.703], ["O", "4h", 0, 0.2584, 0.5], ["O", "4i", 0.0499, 0, 0.4009], ["O", "4i", 0.0621, 0, 0.9173], ["O", "4i", 0.1552, 0, 0.1989], ["O", "4i", 0.156, 0, 0.7081], ["O", "4i", 0.2519, 0, 0.0085], ["O", "4i", 0.2628, 0, 0.5169], ["O", "4i", 0.3445, 0, 0.2936], ["O", "4i", 0.3551, 0, 0.8038], ["O", "4i", 0.4507, 0, 0.6089], ["O", "4i", 0.4531, 0, 0.1037], ["O", "8j", 0.0982, 0.266, 0.2933], ["O", "8j", 0.2012, 0.2389, 0.1006]], "relaxed_in": "r²SCAN+U (U = 2.5 eV on Fe and 3 eV on W)", "starting_structure": "a calculated one from the Materials Project"}, "values": {"curie_temperature_K": null}, "ground_state": {"method": "r²SCAN+U", "program": "dft", "energy_above_hull_meV_per_atom": 7, "magnetic_order": "ferrimagnetic"}, "notes_on_the_results": {"notes": ["Since this calculation closes the gap, none of the figures below is given as a value.", "In this calculation it is a metal, although the ground state has a gap, so what follows are a metal's couplings and may be far from the insulator's. Its spins are Fe1 4.66, Fe2 4.77, Fe3 4.23 and Fe4 4.68 μB, with what they induce around them. The moment on O5 (0.10 μB) counts as induced, and not as a spin.", "The chief couplings in meV, each with the first atom's number of such neighbours and how their spins lie: Fe1–Fe3 −48.8 (2 at 3.98 Å, opposed); Fe1–Fe4 −52.0 (2 at 4.04 Å, opposed); Fe1–Fe2 −40.8 (2 at 4.07 Å, opposed); Fe4–Fe4 +9.7 (2 at 5.70 Å, parallel); Fe3–Fe3 +7.4 (2 at 5.76 Å, parallel); Fe3–Fe4 +2.9 (2 at 5.80 Å, parallel). They are chosen by strength, number and nearness, and the strongest left out is Fe2–Fe4 −3.4 (2 at 8.05 Å, parallel).", "All of one atom's couplings add up to: Fe1 +284, Fe2 +72.3, Fe3 +63.4, Fe4 +72.5 meV. In such a sum each counts as positive where it favours this order. The model fades them out between 7 and 14 Å, and each sum is of the faded ones, though the chief couplings are given whole. In the model, parallel spins lie 94 meV per spin above this order, with the structure held.", "In the model this order is stable against every small turn, so no spiral, canting or other order lies lower.", "In a classical Monte Carlo (UppASD) it orders at 174 K, against 521 K in mean field. The Curie–Weiss temperature is −331 K. In a ferrimagnet the Curie–Weiss temperature describes only the susceptibility far above the transition, and says little about the transition itself.", "Magnons, by UppASD's linear spin-wave theory without anisotropy: their band is 109 meV wide, and the stiffness D of ħω = Dq² is 96 meV Å², the geometric mean of three principal values that run from 43 to 210. That is an exchange stiffness A of 1.0 pJ/m. The higher magnons would be broadened by the electrons' spin flips.", "The remaining notes are on the crystal's structure and ground state.", "The crystal's relaxation began in space group I4/m with 50 atoms in the primitive cell, and didn't keep that symmetry."]}, "run_times": {"this_property": ["r²SCAN single point (50 atoms, 36 k-points, spin-polarised, light settings): 2.4 min on 16 vCPUs (Intel Xeon).", "r²SCAN single point with exchange couplings (50 atoms, 180 k-points, spin-polarised): 2.9 h on 32 vCPUs (Intel Xeon).", "UppASD, classical Heisenberg Monte Carlo temperature scan with the model's ground state and spin waves (6 spins and 294 couplings per cell, supercells of some thousands of spins): 25 s on 16 vCPUs (AMD EPYC).", "Together these used 94 vCPU-hours."]}}